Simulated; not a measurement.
{"formula": "In7GeIrO8", "space_group": "F-43m", "property": "core-level binding energy in X-ray photoemission", "of": {"line": "Ir 4f7/2"}, "method": {"name": "HSE06 without the valence electrons' spin–orbit coupling, with a core electron taken out of one atom in a supercell of 68 atoms, and the valence electrons relaxed (ΔSCF)", "program": "dft", "known_error": "In our tests without moments, this calculation in HSE06 put 15 measured lines of elements past Ti too low by 0.4 to 2.8 eV, so only differences between one element's crystals should be set against measurements."}, "notes": ["The hole leaves the supercell charged. The DFT code adds 0.29 eV for its periodic images, with the electrons' permittivity of 6.9 that it gives in r²SCAN.", "Counted from the valence band's top, an energy tells as much of that top as of the atom's charge, and a spectrum that is counted from the Fermi level would lie higher.", "The energies are the calculation's own, with no measured line to set their scale. In the supercell, the DFT code's search for a lower state of the electrons was off. Satellites, vibrations and surfaces are left out.", "The remaining notes are on the crystal's structure and ground state.", "The gap of an oxide of Zn, Cd, In or tetravalent Sn in r²SCAN is often half the real one."], "structure": {"cell": {"a": 10.162}, "sites": [["In", "4a", 0, 0, 0], ["In", "24g", 0.5007, 0.25, 0.25], ["Ge", "4b", 0.5, 0.5, 0.5], ["Ir", "4c", 0.25, 0.25, 0.25], ["O", "16e", 0.6011, 0.6011, 0.6011], ["O", "16e", 0.8796, 0.8796, 0.8796]], "relaxed_in": "r²SCAN", "starting_structure": "a calculated one from the Materials Project"}, "values": {"binding_energy_from_the_valence_band_top_eV": 58.06, "counted_from": "the valence band's top"}, "ground_state": {"method": "r²SCAN", "program": "dft", "energy_above_hull_meV_per_atom": 0, "magnetic_order": "none"}, "notes_on_the_results": {"notes": ["The same calculation in plain r²SCAN gives 59.28 eV. Part of that difference is the core's own, and alike in all of the element's crystals."]}, "run_times": {"this_property": ["HSE06 single point (17 atoms, 32 k-points): 24 s on 16 vCPUs (AMD EPYC).", "r²SCAN DFPT permittivity and Born charges with their ground state (17 atoms, 5×5×5 k-mesh, 5×5×5 k-mesh for the density and further k-points of its own for the field's response): 56 s on 16 vCPUs (AMD EPYC).", "pydefect, image-charge correction: 2 s on 4 vCPUs (Intel Xeon).", "HSE06 ΔSCF core-level binding energy from a ground state and a spin-polarised core-hole run (68 atoms, 2×2×2 k-mesh): 20 min on 32 vCPUs (AMD EPYC).", "r²SCAN single point (17 atoms, 32 k-points): 7 s on 4 vCPUs (AMD EPYC).", "r²SCAN ΔSCF core-level binding energy from a ground state and a spin-polarised core-hole run (68 atoms, 2×2×2 k-mesh): 2.2 min on 16 vCPUs (Intel Xeon).", "Together these used 12 vCPU-hours."]}}